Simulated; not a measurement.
{"formula": "Sr6SnO8", "space_group": "Fm-3m", "property": "point defect", "of": {"defect": "Sn on Sr's site"}, "method": {"name": "HSE06 supercell at one k-point, with the atoms held where r²SCAN left them after a search in PBEsol, and corrected for its size", "program": "VASP 6.6.1, with our DFT code for the band gap and the permittivities, and pydefect 0.10.1 for the correction"}, "notes": ["Charges from +2 to 0 were calculated, in a supercell of 60 atoms whose images lie 10.1 Å apart. There, at one mean-value k-point, away from Γ, VASP relaxed eleven defect structures with PBEsol, and then, with r²SCAN, the best at each charge that the defect held. A relaxation stops, often at its first step in the second functional, once it is predicted to gain under 4 meV more in the first or 8 meV in the second, and that gain is counted. One that runs out of steps may have up to 50 meV left. The size correction (after Kumagai and Oba) uses a static permittivity of 12.1.", "VASP then ran HSE06 on three of the defect's structures and on the perfect cell, with the atoms held. Those are the states that were stable in r²SCAN or might become so, and the hybrid hasn't tested any other charge. The valence-band top is the perfect cell's highest level, moved by r²SCAN's step from its k-point to the true top, and the gap of 4.0 eV is HSE06's by our DFT code. These values leave out spin–orbit coupling, which hardly changes the ground state's gap.", "Only the nearest neighbours are listed, so longer bonds may be left out.", "The remaining notes are on the crystal's structure and ground state.", "The gap in r²SCAN is typically 20 to 30% too narrow, by our tests."], "caution": "Some of these results are doubtful; see the notes after them.", "values": {"host_band_gap_eV": 3.97, "stable_charges": [2, 0], "further_charges_may_be_stable": true, "transition_levels": [{"charges": "+2/0", "above_valence_band_eV": 2.57, "below_conduction_band_eV": 1.39}]}, "structure": {"cell": {"a": 10.135}, "sites": [["Sr", "24d", 0, 0.25, 0.25], ["Sn", "4a", 0, 0, 0], ["O", "8c", 0.25, 0.25, 0.25], ["O", "24e", 0.2105, 0, 0]], "relaxed_in": "r²SCAN", "starting_structure": "a calculated one, made by putting other elements into a structure from the Materials Project or the Crystallography Open Database and relaxing it with the learned potential PET-OMat"}, "ground_state": {"method": "r²SCAN", "program": "our DFT code", "energy_above_hull_meV_per_atom": 31, "magnetic_order": "none"}, "notes_on_the_results": {"notes": ["As the Fermi level rises through the gap, the defect's charge goes from +2 to 0. (+2/0) lies 2.57 eV above the valence-band top and 1.39 eV below the conduction-band bottom. It takes more than one electron at once (negative U), and there the charge +1 lies 0.52 eV higher. No negative state was found to be stable in the gap.", "Counting from the valence-band top, the study from r²SCAN's energies, in the same gap, has (+2/0) at 2.61 eV.", "At a charge of +2, it has 6 O at 2.16 to 2.20 Å, where Sr had 6 O at 2.53 to 2.57 Å. At a charge of 0, it has 3 O at 2.18 to 2.28 Å, where Sr had 6 O at 2.53 to 2.57 Å (of which 3 O are now 2.88 to 3.07 Å away), and lies 0.4 Å off the site.", "No run was made at a negative charge, since the search stops where PBEsol shows no level of the defect's own for more electrons, so such a state isn't ruled out.", "HSE06 often makes so wide a gap too narrow, by a few tenths of an eV or, in the widest, by over 2 eV, so levels may lie further from one edge or both than is given, and one just inside the true gap may be missed."], "on_the_method": {"known_error": "This sort of defect wasn't checked systematically, but donors' levels deeper than 0.1 eV were 0.3 eV from measured ones on average, and anion vacancies' 0.5 eV."}}, "run_times": {"this_property": ["Our DFT code, r²SCAN single point (15 atoms, 4×4×4 k-mesh): 11 s on 4 vCPUs (Intel Xeon 6975P-C).", "Our DFT code, HSE06 single point (15 atoms, 4×4×4 k-mesh): 19 s on 16 vCPUs (Intel Xeon 6975P-C).", "Our DFT code, r²SCAN single point with band energies (15 atoms, 4×4×4 k-mesh, bands at 4 k-points): 7 s on 4 vCPUs (Intel Xeon Platinum 8488C).", "Our DFT code, r²SCAN DFPT Γ-point phonons, permittivity and Born charges with their ground state (15 atoms, 4×4×4 k-mesh, further k-points of its own for the field's response): 35 s on 16 vCPUs (AMD EPYC).", "pydefect, finite-size charge corrections, 10 runs: 2 to 3 s each on 4 vCPUs (AMD EPYC), summing to 27 s.", "Its runs, timed or not, include those on the perfect crystal, and the semilocal search for the defect's structures."]}}